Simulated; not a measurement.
{"property": "how strain changes a hop's barrier", "host": "zinc-blende ZnTe", "formula": "ZnTe", "defect": "an interstitial S", "symbol": "S_i", "method": "Plane-wave PAW DFT, in a supercell of 256 sites with one k-point away from Γ, Gaussian smearing of 0.01 eV and no symmetry, at 0 K and without vibrations, dispersion or spin–orbit coupling. The starts are the lowest form and the highest saddle of the lowest path for long-range travel that a search with elastic bands had found in r²SCAN, without strain and with an older build. r²SCAN relaxed the atoms to 0.005 eV/Å without strain, and to 0.01 at each strain of the series. The saddle, to twice those forces, came from a minimum-mode search that tested its curvature and order once but not its ends, and was mostly followed by relaxations across that mode and our own Newton steps along it. HSE06 and PBEsol each moved the atoms again, without strain. Each method has its own lattice and elastic constants, and its cutoff's middle is 450 eV in r²SCAN, 390 eV in HSE06 and 390 eV in PBEsol. Each relaxed cell was searched for lower electronic states. A strained one starts from the unstrained structure and magnetic order, so another form may come lower under strain. Dipoles come from the stress less the perfect supercell's, averaged over the defect's own symmetry. Charged formation energies have Kumagai and Oba's correction, with r²SCAN's static permittivity and its slope in the strain. Their dipoles take the band edge's own slope, in place of the program's estimated offset. A barrier is a plain difference of energies.", "known_error": "This kind missed its check against measurements. The main methods missed five measured migration volumes, all small, by 93% of their mean size on average. Only one was in a host with a gap, germanium, where r²SCAN has the right sign but over twice the size. No saddle's anisotropy was checked. A migration volume can depend on the supercell's size, mostly in oxides and Ge. In r²SCAN a larger supercell changed 13 of 77 migration volumes by over 10% and 0.5 Å³, with a median of 19% among those. Ten of them were among the 32 in oxides, and two among the five in Ge.", "definitions": "Strain and stress are positive in tension. The conventional cell's a lies along x and its b in the plane of x and y, and tensors are listed as xx, yy, zz, yz, xz and xy. The elastic dipole is minus the formation energy's slope in the strain, with the atoms' chemical potentials fixed. The relaxation volume is that energy's slope in the pressure, where 1 Å³ is 6.24 meV/GPa. It's the crystal's change of volume at a fixed number of sites. An atom's listed neighbours are only its nearest, and may leave out bonds that are over about a tenth longer. A charged defect's values depend on where its electrons go, and have the Fermi level tied to the valence band's top unless they name the conduction band. Where a strain splits either edge, dipoles and slopes take its mean. The barrier is the saddle's energy over the lowest form's, which needn't lie beside it, and leaves out the defect's formation. The migration dipole is the saddle's less the mean over the lowest form's orientations, and a positive migration volume means that pressure raises the barrier. Under biaxial strain the crystal is a film on the named plane with a free face, and under uniaxial stress a bar along the named direction with free sides, both by linear elasticity. Slopes are for the printed orientation under each equivalent plane or direction. The series takes at each sign the one that lowers the energy most, as if the defect could turn, and does so for the form and the saddle separately, so it gives the easiest copy of this hop, which needn't be enough for long-range travel. The barrier's slopes hold only while a strain splits the lowest form's orientations by less than kT.", "notes": ["This charge needn't be the stable one at a given Fermi level.", "The test that the saddle is of first order didn't settle."], "host_crystal": {"space_group": "F-43m", "a_b_c_Å": {"r²SCAN": [6.114, 6.114, 6.114], "HSE06": [6.146, 6.146, 6.146], "PBEsol": [6.066, 6.066, 6.066]}, "volume_per_atom_Å3": {"r²SCAN": 28.57, "HSE06": 29.02, "PBEsol": 27.9}, "bulk_modulus_GPa": {"r²SCAN": 50, "HSE06": 48, "PBEsol": 50}, "elastic_constants_in_r²SCAN_GPa": {"C11": 72, "C12": 39, "C44": 34}, "band_gap_eV": {"r²SCAN": 1.8, "HSE06": 2.16, "PBEsol": 1.24}, "gap_under_pressure_meV_per_GPa": {"r²SCAN": 101.0, "HSE06": 109.3, "PBEsol": 94.1}}, "lowest_form": {"charge": -2, "net_spin_μB": 0, "structure_in_r²SCAN": {"point_group_within_0.04_Å": "-43m", "in_words": "One S lies between the sites, with 4 Zn at 2.35 Å. The host's other largest moves are Zn by 0.30 Å, Zn by 0.30 Å, Zn by 0.30 Å and Zn by 0.30 Å.", "nearest_atoms_Å": ["S 0.00 0.00 0.00", "Zn 1.35 -1.35 1.35", "Zn -1.35 1.35 1.35", "Zn -1.35 -1.35 -1.35", "Zn 1.35 1.35 -1.35"]}, "Bader_charges_and_volumes_in_r²SCAN": "S -0.98 e and 21.9 Å³; the perfect host's Te -0.61 e and 40.1 Å³; the perfect host's Zn +0.61 e and 17.0 Å³", "elastic_dipole_eV": {"r²SCAN": [8.3, 8.3, 8.3, 0.0, 0.0, 0.0], "HSE06": [7.9, 7.9, 7.9, 0.0, 0.0, 0.0], "PBEsol": [7.2, 7.2, 7.2, 0.0, 0.0, 0.0]}, "relaxation_volume_Å3": {"r²SCAN": 26.7, "HSE06": 26.8, "PBEsol": 23.0}, "relaxation_volume_with_the_Fermi_level_at_the_conduction_band_Å3": {"r²SCAN": -5.6, "HSE06": -8.3, "PBEsol": -7.2}}, "saddle": {"charge": -2, "net_spin_μB": 0, "structure_in_r²SCAN": {"point_group_within_0.04_Å": "m", "in_words": "One S lies between the sites, with 2 Zn at 2.31 Å and 1 Zn at 2.54 Å. One Te has 1 Zn at 2.48 Å and 3 Zn at 2.67 to 2.72 Å, and lies 0.99 Å from a site of Te, which in the perfect crystal has 4 neighbours at a mean 2.65 Å. The host's other largest moves are Zn by 0.83 Å, Zn by 0.59 Å, Zn by 0.47 Å and Zn by 0.47 Å.", "nearest_atoms_Å": ["Te 1.07 0.79 0.79", "S -1.07 -0.79 -0.79", "Zn -0.87 -0.97 1.51", "Zn -0.88 1.51 -0.97", "Zn 2.49 2.23 2.23", "Zn 1.43 -1.08 -1.08"]}, "Bader_charges_and_volumes_in_r²SCAN": "S -0.98 e and 23.5 Å³; Te -0.66 e and 37.4 Å³", "elastic_dipole_eV": {"r²SCAN": [3.3, 4.2, 4.2, 3.8, 7.2, 7.2], "HSE06": [2.9, 3.8, 3.8, 3.3, 6.7, 6.7], "PBEsol": [1.6, 2.6, 2.6, 3.3, 6.3, 6.3]}, "relaxation_volume_Å3": {"r²SCAN": 12.6, "HSE06": 11.7, "PBEsol": 7.3}, "relaxation_volume_with_the_Fermi_level_at_the_conduction_band_Å3": {"r²SCAN": -19.7, "HSE06": -23.3, "PBEsol": -22.9}}, "hop": {"largest_moves_between_its_ends": "S by (3.1, -3.1, 0.0) Å", "barrier_eV": {"r²SCAN": 0.89, "HSE06": 0.91, "PBEsol": 0.73}, "migration_dipole_eV": {"r²SCAN": [-5.0, -4.1, -4.1, 3.8, 7.2, 7.2], "HSE06": [-5.0, -4.2, -4.2, 3.3, 6.7, 6.7], "PBEsol": [-5.6, -4.6, -4.6, 3.3, 6.3, 6.3]}, "migration_volume_Å3": {"r²SCAN": -14.1, "HSE06": -15.0, "PBEsol": -15.7}, "slopes_of_the_barrier": {"meV_per_%_of_biaxial_strain": {"(0 0 1), (0 1 0)": {"r²SCAN": 46, "HSE06": 47, "PBEsol": 50}, "(1 0 0)": {"r²SCAN": 28, "HSE06": 29, "PBEsol": 30}}, "meV_per_%_of_strain_under_uniaxial_stress": {"[1 1 0], [1 0 1]": {"r²SCAN": -50, "HSE06": -45, "PBEsol": -39}, "[1 -1 0], [1 0 -1]": {"r²SCAN": 96, "HSE06": 92, "PBEsol": 89}, "[0 1 1]": {"r²SCAN": -24, "HSE06": -19, "PBEsol": -19}, "[0 1 -1]": {"r²SCAN": 52, "HSE06": 48, "PBEsol": 48}}}, "classical_rates_with_an_assumed_prefactor_of_1e13_per_s": {"at_400_°C": {"log10_of_hops_per_s": {"r²SCAN": 6.3, "HSE06": 6.2, "PBEsol": 7.5}, "factor_at_1_GPa_of_pressure": {"r²SCAN": 4.6, "HSE06": 5.0, "PBEsol": 5.4}, "range_of_the_methods_in_decades": 1.3}}}, "agreement_of_the_methods": "Each of the defect's volumes and slopes has 3 methods. Of the 11 that aren't close to zero, they agree on every sign, and their range is a median 14% of the largest size.", "series_in_r²SCAN": {"hydrostatic_pressure": {"volume_change_%": [-1.5, 0.0, 1.5], "pressure_GPa": [0.77, 0.0, -0.72], "lowest_form": {"mean_distance_from_S_to_its_4_nearest_Zn_Å": [2.342, 2.346, 2.352]}, "saddle": {"mean_distance_from_S_to_its_3_nearest_Zn_Å": [2.378, 2.386, 2.396]}, "barrier_eV": [0.823, 0.892, 0.954]}, "biaxial_strain_on_(0 0 1)_unless_another_is_named": {"strain_%": [-2.0, -1.0, 0.0, 1.0, 2.0], "stress_GPa": [-1.47, -0.71, 0.0, 0.66, 1.27], "volume_change_per_unit_strain": 0.91, "lowest_form": {"mean_distance_from_S_to_its_4_nearest_Zn_Å": [2.342, 2.344, 2.346, 2.349, 2.351]}, "saddle": {"plane": ["(0 0 1)", "(0 0 1)", null, "(1 0 0)", "(1 0 0)"], "mean_distance_from_S_to_its_3_nearest_Zn_Å": [2.366, 2.379, 2.386, 2.379, 2.376]}, "barrier_eV": [0.77, 0.837, 0.892, 0.913, 0.922]}, "uniaxial_stress_along_[1 1 0]_unless_another_is_named": {"strain_%": [-1.0, 0.0, 1.0], "stress_GPa": [-0.69, 0.0, 0.66], "volume_change_per_unit_strain": 0.45, "lowest_form": {"mean_distance_from_S_to_its_4_nearest_Zn_Å": [2.345, 2.346, 2.348]}, "saddle": {"direction": ["[1 -1 0]", null, "[1 1 0]"], "mean_distance_from_S_to_its_3_nearest_Zn_Å": [2.381, 2.386, 2.396]}, "barrier_eV": [0.793, 0.892, 0.837]}}, "run_times": ["r²SCAN relaxation and search for lower states of the perfect supercell, in the DFT code (256 atoms): 494 s on 32 vCPUs (AMD EPYC).", "r²SCAN relaxation and search for lower states, in the DFT code (257 atoms): 710 s on 32 vCPUs (Intel Xeon 6975P-C).", "r²SCAN relaxations and searches for lower states under strain of the perfect supercell, in the DFT code, 5 runs (256 atoms): 1,006 to 2,238 s each on 32 vCPUs (AMD EPYC 9755).", "r²SCAN relaxations and searches for lower states under strain, in the DFT code (257 atoms): 5,245 s on 32 vCPUs (AMD EPYC 9755).", "r²SCAN saddle search and search for lower states, in the DFT code (257 atoms): 3,883 s on 32 vCPUs (AMD EPYC 9755).", "r²SCAN saddle searches and searches for lower states under strain, in the DFT code (257 atoms): 6,019 s on 32 vCPUs (Intel Xeon 6975P-C).", "HSE06 relaxation and search for lower states of the perfect supercell, in the DFT code (256 atoms): 110 s on one H100.", "HSE06 relaxation and search for lower states, in the DFT code (257 atoms): 119 s on one H100.", "HSE06 saddle search and search for lower states, in the DFT code (257 atoms): 143 s on one H100.", "PBEsol relaxation and search for lower states of the perfect supercell, in the DFT code (256 atoms): 418 s on 32 vCPUs (AMD EPYC 9755).", "PBEsol relaxation and search for lower states, in the DFT code (257 atoms): 401 s on 32 vCPUs (Intel Xeon 6975P-C).", "PBEsol saddle search and search for lower states, in the DFT code (257 atoms): 453 s on 32 vCPUs (Intel Xeon 6975P-C)."]}